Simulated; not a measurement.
{"material": "ZrNi₂Ga on InGaAs₂(001)", "family": "metallic compounds on III–V and II–VI semiconductors", "design": {"semiconductor": "InGaAs2", "face": "(001)", "contact": "ZrNi2Ga"}, "name": "ZrNi₂Ga on InGaAs₂(001)", "semiconductor": "InGaAs2", "semiconductor_face": "(001)", "contact": "ZrNi2Ga", "contact_structure": "relaxed from COD 1522464", "contact_space_group": "Fm-3m", "spin": "none, so any magnetic order is left out", "terminating_element": null, "segregated_element": null, "method": "Periodic cells of alternating semiconductor and contact, each with two interfaces and its own orientation of the contact, which takes the strain. The learned potential PET-MAD chose each cell's endings and arrangement. Our DFT code then relaxed all but the semiconductor's middle in r²SCAN (PAW, 480 eV). A barrier joins r²SCAN's Fermi level to the bulk's HSE06 band edges through the electrostatic potential in that middle, with spin–orbit coupling in the valence edge. It and the interface energy are means of the cell's two interfaces. The interface energy is against the bulk semiconductor and the strained contact, whose strain energy is the learned potential's, at the chemical potentials given, which are in the middle of any range that is left free, and against the pure element for any added atoms. That with no reservoir has each cell at the potentials that favour it least, of those that the two crystals allow with the difference between the two mixed elements held as given. A relaxation has settled once its forces are under 0.12 eV/Å and the next step promises under 0.03 eV, or once they are under 0.35 eV/Å and two steps have gained under 0.03 eV.", "check_against_measurements": {"summary": "This method failed its comparison with measurements on such contacts. Against 47 published barriers of cleanly laid contacts on III–V crystals, nearly all pure metals and two on an antimony-covered face, it was 0.30 eV off (root mean square), and 0.19 eV too low on average. The difference between two contacts on one crystal was 0.22 eV off, which is worse than the 0.17 eV of predicting none, though the difference between two semiconductors under one metal did beat that. These compounds, the ordered alloys and interface energies are unchecked. So these values are this method's, and aren't known to be a real contact's.", "properties": {}}, "notes": ["arsenic's chemical potential is against its layers as r²SCAN relaxed them, which lie much further apart than in grey arsenic", "every interface is clean and at 0 K; the search lets the outer 3 to 4 Å of each crystal mix, which for a reactive metal can take up most or all of the contact, as that may be only 11 Å thick", "the search is short and can miss the lowest arrangement, and the barriers have no image lowering or band bending", "the k-mesh is shifted to leave out the zone's centre, so states at a band's very edge aren't sampled; a negative barrier means that the Fermi level lies in the band, and its size is rough", "VASP supplied the band edges' small steps from the k-mesh to the true extrema, and the spin–orbit shift", "the two mixed elements' chemical potentials differ as the energies of formation of InAs and GaAs do, or as nearly as the contact allows", "InGaAs₂ is an ordered crystal, which stands for the alloy with equal parts"], "caution": "Some of these results are doubtful; see the notes after them.", "electron_barrier_eV": -0.21, "hole_barrier_eV": 0.72, "hse06_band_gap_eV": 0.52, "interface_energy_J_per_m2": 0.27, "interface_energy_with_no_reservoir_J_per_m2": 1.01, "values_are": "means over the cells", "cells_without_a_result": 0, "barrier_standard_error_eV": 0.1, "barrier_standard_error_is": "from the 0.14 eV by which such a contact's cells usually scatter", "chemical_potentials_against_the_elements_eV": {"In": -0.36, "Ga": -0.49, "As": -0.36, "Zr": -0.84, "Ni": -0.42}, "cells": [{"contact_face": "(100)", "contact_strains_percent": [-3.1, -3.1], "area_angstrom2": 69.0, "formula": "As36Ga36In16Ni32Zr21", "electron_barrier_eV": -0.17, "hole_barrier_eV": 0.69, "interface_energy_J_per_m2": 0.22, "rough_electron_barriers_at_the_semiconductors_upper_and_lower_faces_from_the_field_in_its_middle_eV": [-0.26, -0.09], "k_mesh": [4, 4, 1], "largest_force_eV_per_angstrom": 0.033, "relaxation_settled": true, "thickest_mixed_layer_angstrom": 0.1, "contact_atoms": 73, "contact_atoms_over_3.6_angstrom_from_the_semiconductors": 56, "structure_from_the_learned_potential": {"lattice_angstrom": [[8.308, 0.0, 0.0], [0.0, 8.308, 0.0], [2.083, -2.874, 40.857]], "species": ["Zr", "Zr", "Zr", "Zr", "Ga", "Ga", "Ga", "Ga", "Ni", "Ni", "Ni", "Ni", "Ni", "Ni", "Ni", "Ni", "Ga", "Ga", "Ga", "Ga", "Zr", "Zr", "Zr", "Zr", "As", "As", "As", "As", "In", "In", "In", "In", "As", "As", "As", "As", "Ga", "Ga", "Ga", "Ga", "As", "As", "As", "As", "In", "In", "In", "In", "As", "As", "As", "As", "Ga", "Ga", "Ga", "Ga", "As", "As", "As", "As", "In", "In", "In", "In", "As", "As", "As", "As", "Ga", "Ga", "Ga", "Ga", "As", "As", "As", "As", "In", "In", "In", "In", "As", "As", "As", "As", "Ga", "Ga", "Ga", "Ga", "Zr", "As", "As", "As", "As", "Zr", "Zr", "Zr", "Zr", "Ga", "Ga", "Ga", "Ga", "Ni", "Ni", "Ni", "Ni", "Ni", "Ni", "Ni", "Ni", "Ga", "Ga", "Ga", "Ga", "Zr", "Zr", "Zr", "Zr", "Ni", "Ni", "Ni", "Ni", "Ni", "Ni", "Ni", "Ni", "Ga", "Ga", "Ga", "Ga", "Zr", "Zr", "Zr", "Zr", "Ni", "Ni", "Ni", "Ni", "Ni", "Ni", "Ni", "Ni"], "cartesian_positions_angstrom": [[2.079, 2.871, -17.135], [6.234, 2.87, -17.136], [2.079, 7.026, -17.135], [6.234, 7.028, -17.136], [8.31, 0.8, -17.058], [4.16, 4.954, -17.053], [4.158, 0.8, -17.055], [8.312, 4.954, -17.049], [2.074, 0.75, -15.552], [6.233, 0.75, -15.551], [6.235, 4.904, -15.553], [2.085, 4.904, -15.551], [4.159, 7.071, -15.401], [4.16, 2.922, -15.401], [8.314, 2.915, -15.4], [8.312, 7.074, -15.401], [2.082, 2.81, -14.18], [6.236, 2.81, -14.18], [2.081, 6.963, -14.181], [6.235, 6.962, -14.181], [8.311, 4.88, -13.7], [4.156, 0.726, -13.702], [4.157, 4.88, -13.698], [8.311, 0.726, -13.701], [2.078, 4.208, -11.95], [6.231, 0.054, -11.952], [6.233, 4.208, -11.95], [2.078, 0.054, -11.952], [2.08, 6.332, -10.262], [6.234, 6.333, -10.262], [6.234, 2.177, -10.261], [2.08, 2.177, -10.261], [8.311, 6.224, -8.674], [4.157, 2.07, -8.673], [4.157, 6.224, -8.673], [8.311, 2.07, -8.673], [0.004, -0.008, -7.29], [8.312, 4.147, -7.29], [4.158, -0.008, -7.29], [4.158, 4.147, -7.29], [6.235, 8.308, -5.933], [6.235, 4.154, -5.933], [2.081, 0.0, -5.933], [2.08, 4.154, -5.933], [6.231, 6.231, -4.323], [6.231, 2.077, -4.323], [2.077, 6.231, -4.323], [2.077, 2.077, -4.323], [0.0, 6.231, -2.726], [8.308, 2.077, -2.726], [4.154, 6.231, -2.726], [4.154, 2.077, -2.726], [0.0, 0.0, -1.363], [8.308, 4.154, -1.363], [4.154, 0.0, -1.363], [4.154, 4.154, -1.363], [6.231, 8.308, 0.0], [6.231, 4.154, 0.0], [2.077, 0.0, 0.0], [2.077, 4.154, 0.0], [6.231, 6.231, 1.597], [6.231, 2.077, 1.597], [2.077, 6.231, 1.597], [2.077, 2.077, 1.597], [0.0, 6.231, 3.195], [8.308, 2.077, 3.195], [4.154, 6.231, 3.195], [4.154, 2.077, 3.195], [0.0, 0.0, 4.557], [8.308, 4.154, 4.557], [4.154, 0.0, 4.557], [4.154, 4.154, 4.557], [6.229, 8.311, 5.937], [6.229, 4.14, 5.937], [2.08, 0.002, 5.938], [2.08, 4.141, 5.937], [6.125, 6.226, 7.508], [2.176, 6.226, 7.509], [6.199, 2.072, 7.542], [2.101, 2.072, 7.543], [8.304, 6.216, 9.011], [8.305, 2.062, 9.143], [4.151, 2.065, 9.166], [4.153, 6.221, 9.225], [8.307, 8.11, 10.48], [8.309, 4.33, 10.491], [4.155, 4.103, 10.561], [4.155, 0.027, 10.564], [8.314, 2.066, 11.958], [2.08, 0.006, 12.04], [6.226, 0.009, 12.044], [2.089, 4.121, 12.046], [6.22, 4.121, 12.047], [6.23, 6.217, 13.938], [2.116, 6.217, 13.937], [2.211, 2.06, 14.071], [6.133, 2.062, 14.078], [0.016, 0.081, 14.362], [0.016, 4.05, 14.363], [4.171, 4.135, 14.416], [4.172, 8.306, 14.42], [0.026, 6.218, 15.508], [4.182, 6.219, 15.625], [0.032, 2.066, 15.802], [4.174, 2.068, 15.823], [2.074, 4.176, 15.82], [2.073, 8.254, 15.818], [6.269, 4.183, 15.821], [6.27, 8.246, 15.82], [2.095, 6.218, 17.32], [6.249, 6.218, 17.327], [6.261, 2.064, 17.332], [2.086, 2.064, 17.337], [0.018, 8.245, 17.386], [0.018, 4.191, 17.387], [4.172, 4.178, 17.409], [4.172, 8.26, 17.408], [2.093, 8.291, 18.937], [2.093, 4.162, 18.937], [6.258, 8.297, 18.936], [6.258, 4.156, 18.936], [0.011, 2.064, 18.915], [0.014, 6.219, 19.02], [4.169, 2.066, 18.898], [4.161, 6.221, 19.002], [4.168, 8.31, 20.56], [4.168, 4.135, 20.56], [0.014, 8.311, 20.565], [0.014, 4.134, 20.565], [6.24, 6.224, 20.572], [6.241, 2.069, 20.547], [2.093, 6.224, 20.578], [2.094, 2.069, 20.542], [0.014, 6.229, 22.176], [0.02, 2.074, 22.182], [4.173, 6.229, 22.189], [4.169, 2.074, 22.189], [6.238, 8.308, 22.175], [6.237, 4.136, 22.175], [2.085, 8.314, 22.174], [2.084, 4.13, 22.174]]}, "structure_relaxed_in_r2scan": {"lattice_angstrom": [[8.308, 0.0, 0.0], [0.0, 8.308, 0.0], [2.079, -2.836, 40.877]], "species": ["Zr", "Zr", "Zr", "Zr", "Ga", "Ga", "Ga", "Ga", "Ni", "Ni", "Ni", "Ni", "Ni", "Ni", "Ni", "Ni", "Ga", "Ga", "Ga", "Ga", "Zr", "Zr", "Zr", "Zr", "As", "As", "As", "As", "In", "In", "In", "In", "As", "As", "As", "As", "Ga", "Ga", "Ga", "Ga", "As", "As", "As", "As", "In", "In", "In", "In", "As", "As", "As", "As", "Ga", "Ga", "Ga", "Ga", "As", "As", "As", "As", "In", "In", "In", "In", "As", "As", "As", "As", "Ga", "Ga", "Ga", "Ga", "As", "As", "As", "As", "In", "In", "In", "In", "As", "As", "As", "As", "Ga", "Ga", "Ga", "Ga", "Zr", "As", "As", "As", "As", "Zr", "Zr", "Zr", "Zr", "Ga", "Ga", "Ga", "Ga", "Ni", "Ni", "Ni", "Ni", "Ni", "Ni", "Ni", "Ni", "Ga", "Ga", "Ga", "Ga", "Zr", "Zr", "Zr", "Zr", "Ni", "Ni", "Ni", "Ni", "Ni", "Ni", "Ni", "Ni", "Ga", "Ga", "Ga", "Ga", "Zr", "Zr", "Zr", "Zr", "Ni", "Ni", "Ni", "Ni", "Ni", "Ni", "Ni", "Ni"], "cartesian_positions_angstrom": [[2.079, 2.844, -17.146], [6.233, 2.846, -17.144], [2.078, 6.997, -17.148], [6.233, 6.992, -17.149], [8.309, 0.783, -17.083], [4.157, 4.935, -17.077], [4.157, 0.782, -17.079], [8.31, 4.935, -17.074], [2.072, 0.706, -15.598], [6.23, 0.702, -15.6], [6.229, 4.859, -15.586], [2.077, 4.861, -15.59], [4.157, 7.098, -15.453], [4.157, 2.948, -15.448], [8.312, 2.944, -15.447], [8.31, 7.099, -15.453], [2.08, 2.788, -14.2], [6.233, 2.786, -14.198], [2.079, 6.946, -14.203], [6.233, 6.944, -14.202], [8.309, 4.886, -13.751], [4.157, 0.732, -13.756], [4.155, 4.887, -13.75], [8.307, 0.732, -13.755], [2.077, 4.224, -11.968], [6.231, 0.072, -11.97], [6.233, 4.224, -11.968], [2.078, 0.073, -11.972], [2.077, 6.348, -10.286], [6.231, 6.347, -10.285], [6.232, 2.192, -10.282], [2.077, 2.192, -10.283], [8.309, 6.227, -8.67], [4.154, 2.071, -8.669], [4.154, 6.227, -8.67], [8.309, 2.071, -8.668], [-0.0, -0.008, -7.296], [8.308, 4.147, -7.298], [4.154, -0.008, -7.296], [4.154, 4.147, -7.298], [6.231, 8.31, -5.924], [6.231, 4.156, -5.925], [2.077, 0.001, -5.924], [2.077, 4.156, -5.925], [6.231, 6.231, -4.323], [6.231, 2.077, -4.323], [2.077, 6.231, -4.323], [2.077, 2.077, -4.323], [0.0, 6.231, -2.726], [8.308, 2.077, -2.726], [4.154, 6.231, -2.726], [4.154, 2.077, -2.726], [0.0, 0.0, -1.363], [8.308, 4.154, -1.363], [4.154, 0.0, -1.363], [4.154, 4.154, -1.363], [6.231, 8.308, 0.0], [6.231, 4.154, 0.0], [2.077, 0.0, 0.0], [2.077, 4.154, 0.0], [6.231, 6.231, 1.597], [6.231, 2.077, 1.597], [2.077, 6.231, 1.597], [2.077, 2.077, 1.597], [0.0, 6.231, 3.195], [8.308, 2.077, 3.195], [4.154, 6.231, 3.195], [4.154, 2.077, 3.195], [0.0, 0.0, 4.557], [8.308, 4.154, 4.557], [4.154, 0.0, 4.557], [4.154, 4.154, 4.557], [6.227, 8.318, 5.931], [6.227, 4.141, 5.931], [2.082, 0.009, 5.932], [2.082, 4.142, 5.931], [6.129, 6.229, 7.509], [2.181, 6.229, 7.51], [6.204, 2.075, 7.557], [2.106, 2.075, 7.556], [8.309, 6.224, 9.009], [8.31, 2.071, 9.124], [4.155, 2.072, 9.18], [4.156, 6.226, 9.224], [8.309, 8.12, 10.472], [8.309, 4.326, 10.471], [4.158, 4.116, 10.591], [4.158, 0.027, 10.588], [8.313, 2.069, 11.961], [2.092, 0.032, 12.083], [6.219, 0.035, 12.086], [2.09, 4.109, 12.086], [6.221, 4.105, 12.089], [6.266, 6.225, 13.963], [2.08, 6.225, 13.962], [2.174, 2.069, 14.101], [6.172, 2.069, 14.112], [0.014, 0.055, 14.446], [0.015, 4.104, 14.443], [4.173, 4.137, 14.433], [4.173, 8.316, 14.434], [0.025, 6.234, 15.626], [4.177, 6.227, 15.628], [0.037, 2.089, 15.784], [4.171, 2.076, 15.824], [2.085, 4.228, 15.857], [2.087, 8.21, 15.853], [6.255, 4.235, 15.861], [6.252, 8.202, 15.857], [2.095, 6.226, 17.372], [6.246, 6.226, 17.379], [6.248, 2.072, 17.332], [2.096, 2.072, 17.339], [0.019, 8.284, 17.4], [0.019, 4.176, 17.407], [4.171, 4.182, 17.408], [4.171, 8.273, 17.407], [2.092, 8.294, 18.933], [2.096, 4.162, 18.937], [6.257, 8.301, 18.929], [6.254, 4.154, 18.933], [0.005, 2.074, 18.955], [0.011, 6.234, 19.036], [4.168, 2.072, 18.934], [4.154, 6.229, 19.047], [4.164, 8.316, 20.564], [4.164, 4.144, 20.566], [0.01, 8.315, 20.567], [0.01, 4.145, 20.567], [6.241, 6.229, 20.581], [6.24, 2.074, 20.548], [2.085, 6.229, 20.592], [2.091, 2.074, 20.542], [0.006, 6.24, 22.19], [0.016, 2.079, 22.175], [4.169, 6.241, 22.186], [4.165, 2.084, 22.189], [6.233, 8.316, 22.158], [6.232, 4.12, 22.156], [2.077, 8.324, 22.158], [2.077, 4.114, 22.156]]}}, {"contact_face": "(100)", "contact_strains_percent": [-3.1, -3.1], "area_angstrom2": 86.3, "formula": "As45Ga45In20Ni40Zr27", "electron_barrier_eV": -0.24, "hole_barrier_eV": 0.76, "interface_energy_J_per_m2": 0.33, "rough_electron_barriers_at_the_semiconductors_upper_and_lower_faces_from_the_field_in_its_middle_eV": [-0.1, -0.38], "k_mesh": [4, 4, 1], "largest_force_eV_per_angstrom": 0.081, "relaxation_settled": true, "thickest_mixed_layer_angstrom": 0.4, "contact_atoms": 92, "contact_atoms_over_3.6_angstrom_from_the_semiconductors": 72, "structure_from_the_learned_potential": {"lattice_angstrom": [[4.154, 8.308, 0.0], [-8.308, 4.154, 0.0], [-0.885, 2.784, 40.994]], "species": ["Ga", "Zr", "Ga", "Ga", "Ga", "Ga", "Zr", "Zr", "Zr", "Zr", "Ni", "Ni", "Ni", "Ni", "Ni", "Ni", "Ni", "Ni", "Ni", "Ni", "Zr", "Ga", "Ga", "Ga", "Ga", "Ga", "Zr", "Zr", "Zr", "Zr", "As", "As", "As", "As", "As", "Zr", "In", "In", "In", "In", "In", "As", "As", "As", "As", "As", "Ga", "Ga", "Ga", "Ga", "Ga", "As", "As", "As", "As", "As", "In", "In", "In", "In", "In", "As", "As", "As", "As", "As", "Ga", "Ga", "Ga", "Ga", "Ga", "As", "As", "As", "As", "As", "In", "In", "In", "In", "In", "As", "As", "As", "As", "As", "Ga", "Ga", "Ga", "Ga", "Ga", "As", "As", "As", "As", "As", "In", "In", "In", "In", "In", "As", "As", "As", "As", "As", "Ga", "Ga", "Ga", "Ga", "As", "Zr", "As", "Ga", "As", "As", "As", "Zr", "Zr", "Zr", "Zr", "Ga", "Ga", "Ga", "Ga", "Zr", "Ga", "Ni", "Ni", "Ni", "Ni", "Ni", "Ni", "Ni", "Ni", "Ni", "Ni", "Zr", "Zr", "Zr", "Zr", "Ga", "Ga", "Ga", "Ga", "Ga", "Zr", "Ni", "Ni", "Ni", "Ni", "Ni", "Ni", "Ni", "Ni", "Ni", "Ni", "Ga", "Ga", "Ga", "Ga", "Ga", "Zr", "Zr", "Zr", "Zr", "Zr", "Ni", "Ni", "Ni", "Ni", "Ni", "Ni", "Ni", "Ni", "Ni", "Ni"], "cartesian_positions_angstrom": [[-2.069, 8.32, -17.601], [0.015, 2.08, -17.589], [-5.389, 5.763, -17.388], [-2.888, 2.568, -17.366], [3.688, 7.491, -17.337], [0.486, 4.979, -17.326], [-1.656, 11.068, -17.243], [-2.489, 5.572, -17.254], [0.687, 7.875, -17.197], [-4.817, 8.749, -17.213], [-1.205, 3.752, -15.887], [-7.082, 4.578, -15.88], [-1.664, 0.884, -15.865], [-6.616, 7.436, -15.866], [-4.149, 4.164, -15.631], [2.088, 6.232, -15.546], [-0.062, 9.837, -15.528], [-0.524, 6.296, -15.482], [-4.074, 6.79, -15.528], [-3.612, 10.335, -15.483], [-2.071, 8.316, -14.647], [0.009, 2.086, -14.607], [-2.458, 5.374, -14.354], [-5.829, 2.948, -14.346], [0.852, 7.927, -14.289], [-4.986, 8.701, -14.29], [-2.668, 2.504, -13.918], [-5.621, 5.819, -13.913], [0.397, 4.705, -13.839], [3.774, 7.774, -13.84], [-2.074, 8.306, -12.045], [-1.808, 4.258, -11.978], [-6.498, 4.065, -11.981], [1.958, 8.525, -11.938], [-6.097, 8.11, -11.938], [0.009, 2.088, -11.848], [-2.005, 6.35, -10.364], [-2.139, 10.273, -10.375], [2.082, 6.242, -10.412], [-2.305, 2.223, -10.083], [-5.994, 6.108, -10.08], [0.002, 2.082, -8.715], [0.04, 6.235, -8.741], [-4.182, 10.39, -8.745], [-0.185, 10.415, -8.594], [-3.962, 6.213, -8.588], [-4.152, 4.157, -7.196], [-4.16, 8.356, -7.292], [-0.018, -0.022, -7.331], [0.026, 4.185, -7.329], [0.016, 8.274, -7.295], [-6.263, 4.161, -5.93], [2.078, 4.152, -5.943], [2.085, 8.311, -5.944], [-2.038, 4.147, -5.931], [-2.071, 8.309, -5.946], [-2.077, 10.385, -4.323], [-6.231, 6.231, -4.323], [2.077, 6.231, -4.323], [-2.077, 2.077, -4.323], [-2.077, 6.231, -4.323], [-4.154, 2.077, -2.726], [-4.154, 6.231, -2.726], [-4.154, 10.385, -2.726], [0.0, 2.077, -2.726], [0.0, 6.231, -2.726], [-4.154, 4.154, -1.363], [-4.154, 8.308, -1.363], [0.0, 0.0, -1.363], [0.0, 4.154, -1.363], [0.0, 8.308, -1.363], [-6.231, 4.154, 0.0], [2.077, 4.154, 0.0], [2.077, 8.308, 0.0], [-2.077, 4.154, 0.0], [-2.077, 8.308, 0.0], [-2.077, 10.385, 1.597], [-6.231, 6.231, 1.597], [2.077, 6.231, 1.597], [-2.077, 2.077, 1.597], [-2.077, 6.231, 1.597], [-4.154, 2.077, 3.195], [-4.154, 6.231, 3.195], [-4.154, 10.385, 3.195], [0.0, 2.077, 3.195], [0.0, 6.231, 3.195], [-4.154, 4.154, 4.557], [-4.154, 8.308, 4.557], [0.0, 0.0, 4.557], [0.0, 4.154, 4.557], [0.0, 8.308, 4.557], [-6.226, 4.149, 5.907], [2.074, 4.182, 5.947], [2.054, 8.246, 5.934], [-2.067, 4.184, 5.942], [-2.062, 8.302, 5.94], [-2.14, 2.054, 7.443], [-6.214, 6.224, 7.479], [-2.102, 10.4, 7.504], [-1.969, 6.253, 7.575], [2.005, 6.217, 7.624], [-0.043, 1.846, 8.999], [-4.11, 6.412, 9.078], [-0.024, 10.401, 9.097], [-4.156, 10.398, 9.144], [0.0, 6.129, 9.327], [-0.032, 3.873, 10.251], [-4.099, 4.336, 10.252], [-4.259, 8.403, 10.546], [-4.147, 12.417, 10.541], [1.932, 4.052, 11.81], [-0.101, 10.298, 11.76], [-2.052, 3.868, 11.813], [0.584, 6.189, 11.903], [-6.076, 4.378, 11.863], [1.972, 8.328, 11.954], [-2.364, 8.787, 12.102], [-3.755, 4.974, 13.746], [-1.568, 1.952, 13.799], [-2.716, 11.018, 13.842], [-0.442, 7.854, 13.946], [-0.841, 4.934, 14.165], [-6.657, 5.631, 14.201], [-3.308, 8.182, 14.325], [2.463, 7.402, 14.336], [2.054, 4.375, 14.482], [-4.208, 2.285, 14.53], [-4.733, 6.557, 15.372], [0.036, 2.954, 15.366], [-2.147, 6.41, 15.57], [-4.321, 10.112, 15.508], [-0.0, 0.314, 15.563], [-2.548, 3.603, 15.725], [0.711, 6.353, 15.7], [-5.375, 4.041, 15.752], [1.218, 9.003, 15.864], [-1.746, 9.507, 15.88], [-6.664, 5.875, 17.124], [-3.506, 8.163, 17.191], [-0.757, 4.821, 17.153], [2.559, 7.302, 17.286], [-1.285, 1.925, 17.269], [2.042, 4.509, 17.429], [-0.511, 7.793, 17.266], [-2.911, 11.178, 17.324], [-3.73, 5.28, 17.288], [-4.203, 2.402, 17.486], [-2.071, 6.505, 18.743], [-4.594, 9.731, 18.998], [1.283, 8.907, 18.807], [-5.529, 4.304, 18.785], [0.358, 3.187, 18.888], [-2.371, 3.734, 18.75], [-5.059, 6.954, 18.986], [0.758, 6.179, 18.807], [-1.833, 9.248, 18.812], [0.027, 0.463, 18.864], [-4.193, 2.331, 20.448], [-6.662, 5.716, 20.502], [-0.868, 4.9, 20.443], [-3.388, 8.16, 20.492], [2.48, 7.408, 20.426], [-0.444, 7.735, 20.481], [-2.891, 11.12, 20.352], [-1.342, 2.036, 20.49], [-3.696, 5.244, 20.467], [1.943, 4.483, 20.527], [-1.684, 9.424, 21.987], [-0.049, 0.319, 21.946], [-2.758, 3.459, 22.224], [-5.022, 6.92, 22.081], [0.994, 6.306, 22.198], [-2.248, 6.733, 22.181], [-4.63, 9.935, 21.923], [1.185, 9.028, 22.158], [-5.381, 4.008, 22.004], [0.487, 2.987, 22.171]]}, "structure_relaxed_in_r2scan": {"lattice_angstrom": [[4.154, 8.308, 0.0], [-8.308, 4.154, 0.0], [-0.854, 2.801, 41.028]], "species": ["Ga", "Zr", "Ga", "Ga", "Ga", "Ga", "Zr", "Zr", "Zr", "Zr", "Ni", "Ni", "Ni", "Ni", "Ni", "Ni", "Ni", "Ni", "Ni", "Ni", "Zr", "Ga", "Ga", "Ga", "Ga", "Ga", "Zr", "Zr", "Zr", "Zr", "As", "As", "As", "As", "As", "Zr", "In", "In", "In", "In", "In", "As", "As", "As", "As", "As", "Ga", "Ga", "Ga", "Ga", "Ga", "As", "As", "As", "As", "As", "In", "In", "In", "In", "In", "As", "As", "As", "As", "As", "Ga", "Ga", "Ga", "Ga", "Ga", "As", "As", "As", "As", "As", "In", "In", "In", "In", "In", "As", "As", "As", "As", "As", "Ga", "Ga", "Ga", "Ga", "Ga", "As", "As", "As", "As", "As", "In", "In", "In", "In", "In", "As", "As", "As", "As", "As", "Ga", "Ga", "Ga", "Ga", "As", "Zr", "As", "Ga", "As", "As", "As", "Zr", "Zr", "Zr", "Zr", "Ga", "Ga", "Ga", "Ga", "Zr", "Ga", "Ni", "Ni", "Ni", "Ni", "Ni", "Ni", "Ni", "Ni", "Ni", "Ni", "Zr", "Zr", "Zr", "Zr", "Ga", "Ga", "Ga", "Ga", "Ga", "Zr", "Ni", "Ni", "Ni", "Ni", "Ni", "Ni", "Ni", "Ni", "Ni", "Ni", "Ga", "Ga", "Ga", "Ga", "Ga", "Zr", "Zr", "Zr", "Zr", "Zr", "Ni", "Ni", "Ni", "Ni", "Ni", "Ni", "Ni", "Ni", "Ni", "Ni"], "cartesian_positions_angstrom": [[-2.069, 8.305, -17.488], [0.002, 2.079, -17.554], [-5.389, 5.785, -17.395], [-2.896, 2.522, -17.415], [3.687, 7.484, -17.372], [0.457, 4.986, -17.369], [-1.635, 11.096, -17.309], [-2.494, 5.511, -17.325], [0.727, 7.853, -17.275], [-4.875, 8.773, -17.282], [-1.214, 3.763, -15.903], [-7.095, 4.542, -15.917], [-1.7, 0.9, -15.896], [-6.596, 7.415, -15.909], [-4.135, 4.152, -15.688], [2.087, 6.241, -15.587], [-0.096, 9.796, -15.57], [-0.56, 6.334, -15.531], [-4.028, 6.83, -15.581], [-3.584, 10.289, -15.533], [-2.066, 8.315, -14.548], [0.011, 2.079, -14.618], [-2.468, 5.374, -14.4], [-5.824, 2.945, -14.404], [0.88, 7.92, -14.353], [-5.02, 8.7, -14.364], [-2.68, 2.492, -13.954], [-5.607, 5.821, -13.968], [0.383, 4.721, -13.892], [3.792, 7.748, -13.89], [-2.078, 8.313, -11.945], [-1.78, 4.235, -12.013], [-6.5, 4.083, -12.018], [1.973, 8.5, -11.977], [-6.106, 8.116, -11.983], [0.013, 2.077, -11.862], [-2.016, 6.295, -10.36], [-2.127, 10.332, -10.361], [2.082, 6.23, -10.438], [-2.256, 2.19, -10.058], [-6.041, 6.125, -10.054], [0.002, 2.079, -8.605], [0.044, 6.221, -8.726], [-4.188, 10.398, -8.726], [-0.164, 10.421, -8.578], [-3.98, 6.2, -8.576], [-4.151, 4.155, -7.193], [-4.152, 8.352, -7.307], [-0.023, -0.033, -7.303], [0.027, 4.19, -7.302], [0.006, 8.269, -7.308], [-6.261, 4.156, -5.913], [2.094, 4.156, -5.929], [2.066, 8.307, -5.928], [-2.043, 4.153, -5.912], [-2.073, 8.309, -5.937], [-2.077, 10.385, -4.323], [-6.231, 6.231, -4.323], [2.077, 6.231, -4.323], [-2.077, 2.077, -4.323], [-2.077, 6.231, -4.323], [-4.154, 2.077, -2.726], [-4.154, 6.231, -2.726], [-4.154, 10.385, -2.726], [0.0, 2.077, -2.726], [0.0, 6.231, -2.726], [-4.154, 4.154, -1.363], [-4.154, 8.308, -1.363], [0.0, 0.0, -1.363], [0.0, 4.154, -1.363], [0.0, 8.308, -1.363], [-6.231, 4.154, 0.0], [2.077, 4.154, 0.0], [2.077, 8.308, 0.0], [-2.077, 4.154, 0.0], [-2.077, 8.308, 0.0], [-2.077, 10.385, 1.597], [-6.231, 6.231, 1.597], [2.077, 6.231, 1.597], [-2.077, 2.077, 1.597], [-2.077, 6.231, 1.597], [-4.154, 2.077, 3.195], [-4.154, 6.231, 3.195], [-4.154, 10.385, 3.195], [0.0, 2.077, 3.195], [0.0, 6.231, 3.195], [-4.154, 4.154, 4.557], [-4.154, 8.308, 4.557], [0.0, 0.0, 4.557], [0.0, 4.154, 4.557], [0.0, 8.308, 4.557], [-6.23, 4.157, 5.895], [2.071, 4.182, 5.931], [2.055, 8.246, 5.918], [-2.072, 4.181, 5.922], [-2.071, 8.316, 5.911], [-2.152, 2.053, 7.443], [-6.238, 6.23, 7.486], [-2.104, 10.403, 7.5], [-1.994, 6.264, 7.541], [1.986, 6.214, 7.621], [-0.063, 1.828, 9.006], [-4.128, 6.408, 9.054], [-0.038, 10.347, 9.074], [-4.163, 10.388, 9.126], [-0.039, 6.129, 9.282], [-0.09, 3.881, 10.232], [-4.112, 4.306, 10.189], [-4.258, 8.398, 10.55], [-4.141, 12.385, 10.568], [1.9, 4.095, 11.728], [-0.137, 10.308, 11.775], [-2.1, 3.92, 11.815], [0.554, 6.222, 11.888], [-6.084, 4.366, 11.875], [1.976, 8.361, 11.978], [-2.364, 8.77, 12.127], [-3.746, 4.97, 13.78], [-1.563, 1.982, 13.808], [-2.73, 10.999, 13.892], [-0.431, 7.845, 13.96], [-0.822, 4.923, 14.221], [-6.65, 5.598, 14.245], [-3.306, 8.183, 14.369], [2.506, 7.411, 14.357], [2.056, 4.349, 14.401], [-4.218, 2.285, 14.524], [-4.748, 6.574, 15.391], [0.068, 2.976, 15.379], [-2.184, 6.369, 15.559], [-4.402, 10.036, 15.608], [0.009, 0.319, 15.612], [-2.521, 3.601, 15.732], [0.812, 6.32, 15.692], [-5.37, 4.068, 15.79], [1.224, 8.999, 15.878], [-1.751, 9.478, 15.913], [-6.664, 5.875, 17.154], [-3.435, 8.108, 17.249], [-0.762, 4.843, 17.183], [2.552, 7.364, 17.342], [-1.268, 1.975, 17.289], [2.076, 4.522, 17.3], [-0.454, 7.768, 17.286], [-2.916, 11.167, 17.315], [-3.721, 5.28, 17.333], [-4.185, 2.416, 17.454], [-1.996, 6.475, 18.832], [-4.642, 9.724, 18.946], [1.303, 9.013, 18.877], [-5.522, 4.286, 18.793], [0.397, 3.258, 18.923], [-2.365, 3.736, 18.848], [-5.108, 6.985, 18.968], [0.829, 6.091, 18.869], [-1.777, 9.275, 18.806], [0.066, 0.488, 18.841], [-4.175, 2.373, 20.411], [-6.648, 5.724, 20.522], [-0.85, 4.897, 20.53], [-3.368, 8.18, 20.471], [2.498, 7.398, 20.435], [-0.42, 7.768, 20.478], [-2.905, 11.121, 20.321], [-1.261, 2.01, 20.514], [-3.739, 5.286, 20.464], [2.006, 4.484, 20.582], [-1.733, 9.474, 21.961], [0.046, 0.272, 21.978], [-2.697, 3.487, 22.141], [-4.994, 6.943, 22.106], [0.96, 6.31, 22.171], [-2.197, 6.685, 22.117], [-4.559, 9.969, 21.981], [1.205, 9.047, 22.096], [-5.4, 3.963, 21.993], [0.488, 3.051, 22.178]]}}], "notes_on_the_results": {"notes": ["at electron barriers under 0.17 eV the Fermi level is inside r²SCAN's own conduction band, whose electrons may hold the barrier up", "the search could add or remove atoms at the chemical potentials given, as if from a reservoir, and the interface energy includes what that gained; had the two crystals been their only source, with pure elements left over or the alloy's proportions shifted, the same cells would give 1.01 J/m², or less if those elements reacted in turn", "along (001) this ordered alloy is a stack of pure planes, and the search tried only three of each face's four endings, so which parent compound's layer meets the contact, and a surplus of up to a plane, may come from that limit or from only a slight preference", "the calculated gap is 0.2 to 0.4 eV narrower than the measured one"]}, "run_times": ["structure search with the learned potential PET-MAD, 2 runs (141 to 177 atoms): 641 to 982 s each on 16 vCPUs (AMD EPYC).", "r²SCAN relaxation in our DFT code, 2 runs (141 to 177 atoms): 566 to 798 s each on 16 vCPUs (AMD EPYC, Intel Xeon).", "r²SCAN single point in our DFT code (141 atoms): 632 s on 60 vCPUs (Intel Xeon).", "r²SCAN single point in our DFT code (177 atoms): 372 s on 60 vCPUs (AMD EPYC)."]}